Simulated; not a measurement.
{"step": "CHOH* → CH* + OH*", "face": "Rh(211)", "about": "Part of a network of reactions for the thermal atomic layer deposition of Rh on itself. The slab was cut from the crystal at rev-vdW-DF2's lattice (a = 3.811 Å), and is 8.4 Å thick, with its lowest 50% of atoms held. It has (111) terraces three atoms wide, between (100) steps. In rev-vdW-DF2's tests of this slab with Cl, CO and an adatom, a finer k-mesh than the energies' moved an energy of adsorption by up to 0.02 eV (1.3%), a wider cell (where the site was the same) by 0.006 eV (0.4%), and more held layers by 0.03 eV (1.7%), where the percentages are of those energies' mean size. The clean slab has no moment in rev-vdW-DF2, but r²SCAN+rVV10 has a magnetic state that is 2 meV an atom lower, which isn't used.", "method": "Plane-wave PAW DFT in our DFT code. rev-vdW-DF2 made the structures and vibrations, from starts that learned potentials proposed, and r²SCAN+rVV10, optB88-vdW and RPBE are single points on those structures. optB88-vdW is close kin to rev-vdW-DF2, so their agreement shows little, and RPBE has no dispersion, so it binds large fragments too weakly. A star marks what is adsorbed. Each fragment is alone in its cell on a clean face, where a film that grows is crowded and rough. Energies are electronic, with no zero-point energy unless they say so. The slab is Rh72, with its lowest 36 atoms held, in a cell of 1.07 nm² by 25 Å, with a dipole correction. Its k-mesh is 2×2 shifted for structures and 3×3 for energies, which are extrapolated from a Gaussian smearing of 0.2 eV. Each energy had a search for lower electronic states. rev-vdW-DF2's also tested for a magnet, and the other methods have spin only where it found one. Wavenumbers are with the slab held still, so by the reduced mass the stretch of a bond to one of its atoms is too low, by up to about half where that atom is much the lighter. Reactants and products are each at their lowest found, and apart, from runs that aren't among those timed here. Atoms count as bonded within 1.22 times the sum of their covalent radii plus 0.1 Å, and hollows of different stacking aren't told apart.", "search": "The learned potential PET-MAD began 18 scans and 40 guesses with the bonds half made, and refined the lowest, which it also tried at 24 other places. Another learned potential climbed from 32 copies of the lowest tops. DFT tried 4 of the lowest paths, and a lower one may exist. Moves between sites and conformers are taken to be faster than the step. One calculator jumped between all these structures, which is the likely cause of any warning on its trajectory's energy.", "known_errors": ["Against 15 barriers of small molecules on Ru, Rh, Ir and NiAl, derived from measurements (three are those of functionals that match molecular beams, one of them RPBE), the mean absolute error was 0.41 eV (46% of the mean size) in rev-vdW-DF2, 0.50 (55%) in r²SCAN+rVV10, 0.35 (39%) in optB88-vdW and 0.16 (18%) in RPBE. On average rev-vdW-DF2 put the 7 from the gas 0.56 eV (77%) too low, the 5 splittings on the surface 0.29 eV (31%) too low and the 3 recombinations 0.28 eV (22%) too high. In rev-vdW-DF2, 29 differences between them of over 0.2 eV (0.87 on average) were 58% off, and 86% had the right sign. So rev-vdW-DF2 missed our pass mark (0.2 eV and 25%, with differences under 50% off and 85% right in sign). RPBE met it. Trends between faces are barely tested. No measured case had a halogen, a precursor or a large ligand, or was on Mo or a silicide.", "A random 162 steps were searched again on PET-MAD alone, about three times as hard and from another seed. In rev-vdW-DF2 its top was over 0.1 eV lower (about 14% of a typical barrier) in 24, and that much higher in 11. Only 10 of the lower ones were converged saddles that lead to the products, and those were at most 0.5 eV lower.", "As a test of the program alone, VASP made r²SCAN+rVV10 single points on the same structures for 1099 steps of smaller fragments without spin. Its barriers differed from our DFT code's by a mean 0.004 eV (0.6% of their mean size), and by at most 0.03."], "outcome": "The top is a saddle that was converged on DFT's forces, with a negative curvature along its mode. DFT relaxations from its two sides gave the structures before and after it. Those could stop at 0.05 eV/Å, so either may be a shelf and no true minimum.", "top_above_the_reactants_eV": {"rev-vdW-DF2": 0.98, "r²SCAN+rVV10": 0.92, "optB88-vdW": 0.98, "RPBE": 1.27, "range": "0.35 eV, 34% of their mean size (0.06 eV without RPBE)"}, "reaction_energy_eV": {"rev-vdW-DF2": -0.8, "r²SCAN+rVV10": -1.01, "optB88-vdW": -0.72, "RPBE": -0.57, "range": "0.44 eV, 57% of their mean size (0.29 eV without RPBE)", "signs": "agree"}, "rates": {"about": "By transition-state theory, at kT/h over the highest in free energy of the top and the two sides, with no tunnelling, diffusion or count of equivalent paths. Where two fragments meet, a constant is per site, and is to be multiplied by both coverages. The adsorbate's atoms vibrate harmonically on a rigid slab, with imaginary modes and those under 50 cm⁻¹ raised to that, which understates the entropy of what is loosely bound.", "°C": [200, 300, 400], "forward": {"rev-vdW-DF2_zero_point_change_to_the_top_eV": -0.06, "rev-vdW-DF2_prefactor_over_the_top_at_300_°C_per_s": "3.3e+12", "log10_rate_constant_per_s": {"rev-vdW-DF2": [2.7, 4.4, 5.7], "r²SCAN+rVV10": [3.3, 5.0, 6.1], "optB88-vdW": [2.6, 4.4, 5.6], "RPBE": [-0.5, 1.8, 3.5], "range": [3.8, 3.2, 2.6], "range_without_RPBE": [0.7, 0.6, 0.5]}}, "backward": {"rev-vdW-DF2_zero_point_change_to_the_top_eV": 0.0, "rev-vdW-DF2_prefactor_over_the_top_at_300_°C_per_s": "5.0e+12", "log10_rate_constant_per_s": {"rev-vdW-DF2": [-6.3, -2.9, -0.6], "r²SCAN+rVV10": [-7.8, -4.2, -1.7], "optB88-vdW": [-5.5, -2.3, -0.1], "RPBE": [-7.0, -3.5, -1.1], "range": [2.3, 1.9, 1.6], "range_without_RPBE": [2.3, 1.9, 1.6]}}}, "in_rev-vdW-DF2": {"apart": {"CHOH*": "C to 2 Rh", "CH*": "C to 4 Rh", "OH*": "O to 2 Rh"}, "along_the_path": {"before": {"eV_against_the_top_on_the_structures_mesh": -0.3, "parting_C1–O3_Å": 1.41, "bonded": "C to 2 Rh"}, "top": {"eV_against_the_top_on_the_structures_mesh": 0.0, "parting_C1–O3_Å": 1.81, "bonded": "C to 2 Rh; O to 2 Rh"}, "after": {"eV_against_the_top_on_the_structures_mesh": -1.6, "parting_C1–O3_Å": 3.72, "bonded": "C to 3 Rh; O to 2 Rh"}}, "at_the_top": {"bonds_to_the_slab_Å": {"C1–Rh(s)": [1.96, 1.97], "O3–Rh(s)": [2.25, 2.27]}, "own_bonds_Å": {"C1–H2": 1.1, "O3–H4": 0.98}, "bader_charge_e": -0.45, "bader_charges_e": {"C1": -0.11, "H2": 0.07, "O3": -0.96, "H4": 0.55}, "work_function_eV": {"clean": 5.15, "with_it": 4.65}, "d_band_centre_of_the_bonded_atoms_when_clean_eV": -1.73, "largest_move_of_a_slab_atom_Å": 0.17, "wavenumbers_cm-1": "410i 151 224 313 436 486 558 709 884 1059 2956 3556", "structure_Å": "C1 0.00 0.00 0.44; H2 0.57 -0.25 1.35; O3 -1.55 -0.63 1.12; H4 -1.52 -0.61 2.10; Rh(s) 0.03 -0.89 -1.31; Rh(s) 0.29 1.67 -0.56; Rh(s) -3.51 -0.86 0.04; Rh(s) -1.42 -2.63 0.06"}}, "run_times": ["a search for a fragment's poses with the learned potential PET-MAD (76 atoms): 227 s on 16 vCPUs (Intel Xeon).", "a search for a step's saddles with the learned potential PET-MAD (76 atoms): 1,056 s on 16 vCPUs (Intel Xeon).", "rev-vdW-DF2 search for a saddle and its ends in our DFT code, with the learned potential PET-MAD choosing the steps, 2 runs (76 atoms): 472 to 2,217 s each on 16 vCPUs (AMD EPYC, Intel Xeon).", "rev-vdW-DF2 relaxation of a slab in our DFT code (72 atoms): 34 s on 16 vCPUs (AMD EPYC).", "rev-vdW-DF2 single point on a slab in our DFT code, with a search for lower electronic states, 3 runs (72 to 76 atoms): 25 to 363 s each on 16 vCPUs (AMD EPYC).", "r²SCAN+rVV10 single point on a slab in our DFT code, with a search for lower electronic states, 2 runs (72 to 76 atoms): 122 to 336 s each on 16 vCPUs (AMD EPYC).", "optB88-vdW single point on a slab in our DFT code, with a search for lower electronic states, 2 runs (72 to 76 atoms): 38 to 106 s each on 16 vCPUs (AMD EPYC, Intel Xeon).", "RPBE single point on a slab in our DFT code, with a search for lower electronic states, 2 runs (72 to 76 atoms): 29 to 65 s each on 16 vCPUs (AMD EPYC).", "searches for saddles and their ends with a learned potential, and not DFT (76 atoms): 21 s on one shared H100.", "rev-vdW-DF2 force constants of an adsorbate by finite differences in our DFT code (76 atoms): 742 s on 16 vCPUs (AMD EPYC)."]}